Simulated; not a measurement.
{"formula": "CaMgAg4Ga2", "space_group": "R-3m", "property": "relaxed structure and formation energy", "method": {"name": "r²SCAN", "program": "dft", "known_error": "On alloys and other crystals with few anions or none in our tests, it missed measured formation enthalpies by 0.05 eV per atom and volumes by 1.5% on average. Its competing phases and elements may have used any of our builds. Put on one zero, their energies agreed within 0.13 meV per atom in nine of ten, but about one magnetic run in fifty ended in another state."}, "notes": ["A learned potential took the relaxation's first steps, and DFT finished it. No distortion of lower symmetry was looked for, except any that an order of spins or orbitals brings, so the crystal may be unstable against one.", "The hull is built from a list of measured and predicted phases of these elements, in the same method. Most of those were relaxed by a learned potential and then loosely by DFT, which in a few left the potential's cell as it was.", "In our tests the cohesive energies of 22 transition metals missed by 0.4 eV per atom on average, and a compound carries its elements' errors in proportion.", "The states at the Fermi level are averaged over about 0.1 eV.", "A label such as Ag1 counts that element's sites, in the structure's order.", "The formation energy is relative to fcc Ca, hcp Mg, fcc Ag and α-Ga.", "Our list of phases has no other structure of this formula, so none was compared."], "structure": {"cell": {"a": 4.582, "c": 24.943}, "sites": [["Ca", "3a", 0, 0, 0], ["Mg", "3b", 0, 0, 0.5], ["Ag", "6c", 0, 0, 0.1294], ["Ag", "6c", 0, 0, 0.3944], ["Ga", "6c", 0, 0, 0.2486]], "relaxed_in": "r²SCAN", "before_relaxation": {"source": "a calculated one from the Alexandria database", "space_group": "R-3m", "cell": {"a": 4.641, "c": 25.113}, "sites": [["Ca", "3a", 0, 0, 0], ["Mg", "3b", 0, 0, 0.5], ["Ag", "6c", 0, 0, 0.1296], ["Ag", "6c", 0, 0, 0.3931], ["Ga", "6c", 0, 0, 0.2496]]}}, "values": {"formation_energy_eV_per_atom": -0.166, "energy_above_hull_meV_per_atom": 124, "cohesive_energy_eV_per_atom": 2.79, "band_gap_eV": 0.0, "states_at_fermi_level_per_eV_per_atom": 0.32, "unenhanced_sommerfeld_coefficient_mJ_per_K2_per_mol_of_atoms": 0.76, "density_g_per_cm3": 6.98, "volume_Å3_per_atom": 18.9, "magnetic_order": "none", "dimensions_of_bonding": 3, "is_polar": false, "nearest_neighbours_Å": {"Mg–Ag": 2.63, "Ag–Ga": 2.71, "Ca–Ag": 3.05}, "neighbours": {"Ca": "8 Ag (6 at 3.05 and 2 at 3.23 Å) and 6 Ga at 3.39 Å", "Mg": "8 Ag (2 at 2.63 and 6 at 2.80 Å) [cube]", "Ag1": "3 Mg at 2.80 Å, 4 Ga (3 at 2.87 and 1 at 2.97 Å), 6 Ag (3 at 3.15 and 3 at 3.23 Å) and 1 Ca at 3.23 Å", "Ag2": "1 Mg at 2.63 Å, 3 Ga at 2.71 Å, 3 Ca at 3.05 Å and 3 Ag at 3.15 Å", "Ga": "7 Ag (3 at 2.71, 3 at 2.87 and 1 at 2.97 Å), 3 Mg at 3.34 Å and 3 Ca at 3.39 Å"}, "lowest_mixture_of_other_formulas": [{"formula": "Mg3Ag13", "space_group": "P4mm", "share_of_atoms": 0.5, "formation_energy_eV_per_atom": -0.098, "structure_is_by_analogy": true}, {"formula": "CaGa2", "space_group": "P6_3/mmc", "share_of_atoms": 0.375, "formation_energy_eV_per_atom": -0.601, "structure_is_from": "the Materials Project"}, {"formula": "MgAg3", "space_group": "Cmcm", "share_of_atoms": 0.125, "formation_energy_eV_per_atom": -0.13, "structure_is_by_analogy": true}], "energy_above_that_mixture_meV_per_atom": 124}, "notes_on_the_results": {"notes": ["No lower state came from starting with parallel spins."]}, "run_times": {"relaxation_and_ground_state": ["The learned potential PET-MAD, first guess at the structure, which DFT may not use (8 atoms): 12 s on 4 vCPUs (Intel Xeon).", "r²SCAN single point, 5 runs (8 atoms): from 9 s (64 k-points, spin-polarised) to 24 s (256 k-points, spin-polarised, light settings) on 4 vCPUs (Intel Xeon), summing to 80 s.", "r²SCAN relaxation (8 atoms, 256 k-points, 6 steps): 27 s on 4 vCPUs (Intel Xeon).", "r²SCAN single point with band energies (8 atoms, 338 k-points, bands at 154 k-points): 8 s on 16 vCPUs (AMD EPYC).", "Together these used 10 vCPU-minutes."]}}